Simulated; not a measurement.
{"formula": "Cs2TeI6", "space_group": "Fm-3m", "property": "dielectric response", "method": {"name": "r²SCAN perturbation theory for the field, and r²SCAN+rVV10 finite displacements for the vibrations, at 0 K", "program": "dft", "known_error": "In our tests against measurements, in r²SCAN, electronic permittivities of main-group and closed-shell compounds were typically 4% too high (65 crystals), and static ones under 20 were 4% off (85, mostly measured at room temperature)."}, "notes": ["In our tests on crystals that have gaps under 1.5 eV and no Pb or Bi, the electronic permittivity was up to 40% off.", "The indices and the reflectance, at normal incidence, hold well below the gap and above the vibrations, and the polarisability is by Clausius and Mossotti's relation.", "Tensors have x along a and y in the plane of a and b, and a Born tensor is that of the atom at its site's listed position, with a row for each direction of the field.", "The listed frequencies are harmonic, at Γ and transverse, with each degenerate set given once. Stability away from Γ wasn't calculated.", "The values leave out spin–orbit coupling.", "The remaining notes are on the crystal's structure and ground state.", "The gap of a halide in r²SCAN+rVV10 is typically 25 to 35% too narrow, by our tests.", "With spin–orbit coupling a gap in r²SCAN+rVV10 is usually too narrow, so it needn't be nearer the real one than the gap without."], "caution": "Some of these results are doubtful; see the notes after them.", "structure": {"cell": {"a": 11.683}, "sites": [["Cs", "8c", 0.25, 0.25, 0.25], ["Te", "4a", 0, 0, 0], ["I", "24e", 0.252, 0, 0]], "relaxed_in": "r²SCAN+rVV10", "starting_structure": "a calculated one from the Materials Project"}, "values": {"static_permittivity": 8.95, "electronic_permittivity": 5.23, "ionic_permittivity": 3.72, "refractive_index": 2.29, "principal_refractive_indices": [2.288, 2.288, 2.288], "birefringence": 0.0, "reflectance_below_the_gap": 0.153, "electronic_polarisability_Å3_per_formula_unit": 55.7, "static_permittivity_tensor": [[8.95, 0, 0], [0, 8.95, 0], [0, 0, 8.95]], "electronic_permittivity_tensor": [[5.23, 0, 0], [0, 5.23, 0], [0, 0, 5.23]], "born_charges_e": [{"site": "Cs", "mean": 1.34}, {"site": "Te", "mean": 4.44}, {"site": "I", "mean": -1.19, "tensor": [[-2.71, 0, 0], [0, -0.42, 0], [0, 0, -0.42]]}], "infrared_active_frequencies_cm-1": [43, 69, 160], "permittivity_that_each_adds": [2.44, 0.0, 1.28], "other_optical_frequencies_cm-1": [16, 38, 47, 68, 110, 127], "highest_polar_longitudinal_frequency_cm-1": 179}, "ground_state": {"method": "r²SCAN+rVV10", "program": "dft", "energy_above_hull_meV_per_atom": 0, "magnetic_order": "none"}, "notes_on_the_results": {"notes": ["Of the 3.72 that the ions add to the mean permittivity, 2.44 comes from the vibration at 43 cm⁻¹ (kinetic energy 73% Cs and 20% I) and 1.28 from that at 160 cm⁻¹ (73% Te and 27% I). The polar vibrations' mean frequency, weighted by what each adds and taken over inverse squares, is 52 cm⁻¹.", "The lowest optical vibration's kinetic energy is 100% I, and the highest one's 73% Te and 27% I.", "The lowest frequency is too near zero to tell whether the crystal would distort, since for such a vibration a real one under 20 cm⁻¹ can't be told from an imaginary one.", "The structure's symmetry forbids piezoelectricity."]}, "run_times": {"this_property": ["r²SCAN+rVV10 finite-difference Γ-point phonons with their ground state (9 atoms, 4×4×4 k-mesh): 56 s on 4 vCPUs (AMD EPYC 9R45).", "r²SCAN DFPT permittivity and Born charges with their ground state (9 atoms, 4×4×4 k-mesh, further k-points of its own for the field's response): 16 s on 16 vCPUs (Intel Xeon).", "Together these used 8.0 vCPU-minutes."]}}